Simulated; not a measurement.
{"formula": "Cs3Na2I3Br2", "space_group": "I4/mmm", "property": "band gap", "method": {"name": "HSE06, without phonons or spin–orbit coupling, but for the values that name the coupling", "program": "dft"}, "notes": ["The change that spin–orbit coupling makes to the gap is from HSE06 made self-consistent with it.", "Coordinates of k are in the reciprocal axes of the conventional cell."], "structure": {"cell": {"a": 5.483, "c": 29.711}, "sites": [["Cs", "2a", 0, 0, 0], ["Cs", "4e", 0, 0, 0.3634], ["Na", "4e", 0, 0, 0.2245], ["I", "2b", 0, 0, 0.5], ["I", "4e", 0, 0, 0.1241], ["Br", "4d", 0, 0.5, 0.25]], "relaxed_in": "r²SCAN+rVV10", "starting_structure": "a calculated one from the Alexandria database"}, "values": {"band_gap_eV": 4.65, "gap_type": "direct", "valence_top_at": "Γ", "conduction_bottom_at": "Γ", "least_direct_gap_eV": 4.65, "band_gap_with_spin_orbit_eV": 4.31, "least_direct_gap_with_spin_orbit_eV": 4.31}, "ground_state": {"method": "r²SCAN+rVV10", "program": "dft", "energy_above_hull_meV_per_atom": 61, "band_gap_eV": 4.17, "band_gap_with_spin_orbit_eV": 3.87, "magnetic_order": "none"}, "notes_on_the_results": {"notes": ["The valence bands are as high at the zone-boundary point k = (0, 0, 1), to within 0.01 eV."], "on_the_method": {"known_error": "In our tests on ten ionic halides to which it gave 4 to 6 eV, HSE06 was 1.1 to 2.6 eV narrower than the measured band gap."}}, "run_times": {"this_property": ["HSE06 single point with band energies, 2 runs (10 atoms): 13 s (9 k-points, bands at 1 k-point) and 27 s (25 k-points, bands at 4 k-points) on 16 vCPUs (Intel Xeon).", "HSE06+SOC single point with band energies (10 atoms, 9 k-points, bands at 1 k-point): 81 s on 16 vCPUs (Intel Xeon).", "Together these used 32 vCPU-minutes."]}}